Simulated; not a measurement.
{"formula": "AgCuInF6", "space_group": "C2/c", "property": "a calculation that gave no result", "of": {"calculation": "magnetocrystalline anisotropy", "settings": {"functional": "r2SCAN", "self-consistent": false}}, "method": {"name": "magnetocrystalline anisotropy, for the crystal as relaxed in r²SCAN+U (U = 3 eV on Cu)", "program": "dft"}, "notes": ["The remaining notes are on the crystal's structure and ground state.", "In our tests on five chlorides and bromides, the gap in r²SCAN with a U was up to 1.5 eV too narrow. We have tested no fluoride, whose gap may be several eV too narrow.", "r²SCAN+U can choose the wrong magnetic order, or give one to a crystal that really has none.", "Where Cu is beyond divalent, the gap and the moments can be false: r²SCAN with a U gave both to LaCuO₃, whose films are paramagnetic metals (Wang et al., arXiv:2504.07369, 2025).", "With a U, an order of the d orbitals can distort a crystal far more than it really does."], "caution": "The crystal's structure or ground state is in some doubt; see the notes after the results.", "structure": {"cell": {"a": 5.39, "b": 9.693, "c": 10.038, "beta": 90.73}, "sites": [["Ag", "4a", 0, 0, 0], ["Cu", "4e", 0, 0.3314, 0.25], ["In", "4e", 0, 0.6627, 0.25], ["F", "8f", 0.1371, 0.4992, 0.14], ["F", "8f", 0.1797, 0.1831, 0.1356], ["F", "8f", 0.2, 0.1815, 0.6481]], "relaxed_in": "r²SCAN+U (U = 3 eV on Cu)", "starting_structure": "a calculated one from the Alexandria database"}, "ground_state": {"method": "r²SCAN+U", "program": "dft", "energy_above_hull_meV_per_atom": 47, "magnetic_order": "antiferromagnetic", "kind_of_order_is_decided_in_this_method": false}, "notes_on_the_results": {"notes": ["The anisotropy is not settled, since second variation couldn't be solved, and self-consistent runs alone aren't made for an order of so low a symmetry. The finest k-mesh has 75 points, with a smearing of 0.05 eV.", "The remaining notes are on the crystal's structure and ground state.", "The crystal's relaxation began in space group P-31c with 18 atoms in the primitive cell, and didn't keep that symmetry.", "The magnetic order is undecided, since the lowest states are too close to rank with confidence.", "The gap depends on the order: in r²SCAN+U and on the same k-points, another state, with a net moment of 1.0 μB per formula unit, has a gap that is 0.09 eV narrower."]}, "run_times": {"this_calculation": ["r²SCAN single point with force-theorem magnetic anisotropy, stopped by an error (18 atoms, 45 k-points, spin-polarised): 56 s on 16 vCPUs (AMD EPYC).", "r²SCAN single point (18 atoms, 45 k-points, spin-polarised): 64 s on 4 vCPUs (AMD EPYC).", "r²SCAN single point (18 atoms, 75 k-points, spin-polarised): 28 s on 16 vCPUs (AMD EPYC).", "pymatgen, Ewald sums of magnetic dipoles: 1 s on 4 vCPUs (Intel Xeon).", "Together these used 27 vCPU-minutes."]}}